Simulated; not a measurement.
{"formula": "FeMoO4", "space_group": "C2/m", "property": "band gap", "method": {"name": "HSE06, without phonons or spin–orbit coupling", "program": "dft", "known_error": "In our tests on 44 magnetic insulators of 3d metals, HSE06 missed the measured gap, mostly an edge of absorption, by 0.7 eV on average, and was usually too wide."}, "notes": ["Those differ slightly, which adds to the error of any difference between the runs, and can by itself fail a check.", "Whether the gap is direct is judged in the zone of the magnetic cell, which is twice as large as the crystal's primitive cell and folds its bands.", "The remaining notes are on the crystal's structure and ground state.", "r²SCAN+U can choose the wrong magnetic order, or give one to a crystal that really has none."], "caution": "The crystal's structure or ground state is in some doubt; see the notes after the results.", "structure": {"cell": {"a": 10.35, "b": 9.374, "c": 7.111, "beta": 106.38}, "sites": [["Fe", "4g", 0, 0.1822, 0], ["Fe", "4i", 0.2042, 0, 0.3569], ["Mo", "4h", 0, 0.2483, 0.5], ["Mo", "4i", 0.2669, 0, 0.8995], ["O", "4i", 0.1406, 0, 0.0371], ["O", "4i", 0.1934, 0, 0.6436], ["O", "8j", 0.0428, 0.153, 0.3041], ["O", "8j", 0.1365, 0.3461, 0.0367], ["O", "8j", 0.139, 0.3549, 0.6068]], "relaxed_in": "r²SCAN+U (U = 2.5 eV on Fe and 2.7 eV on Mo)", "starting_structure": "a calculated one from the Materials Project"}, "values": {"band_gap_eV": 2.28, "gap_type": "direct", "least_direct_gap_eV": 2.28, "sizes_of_the_largest_moments_within_atomic_spheres_μB": {"Fe": 3.47}}, "ground_state": {"method": "r²SCAN+U", "program": "dft", "energy_above_hull_meV_per_atom": 19, "band_gap_eV": 1.8, "magnetic_order": "antiferromagnetic"}, "notes_on_the_results": {"notes": ["The remaining notes are on the crystal's structure and ground state.", "Another structure of this formula, one built by analogy with a form of MnMoO₄, in space group P2/c, lies 11 meV per atom below the crystal."]}, "run_times": {"this_property": ["HSE06 single point with band energies (48 atoms, 16 k-points, bands at 3 k-points, spin-polarised): 2.2 min on 32 vCPUs (AMD EPYC).", "PBEsol+U single point (48 atoms, 6 k-points, spin-polarised): 23 s on 4 vCPUs (AMD EPYC).", "PBEsol+U single point (48 atoms, 6 k-points, spin-polarised): 12 s on 16 vCPUs (AMD EPYC).", "PBEsol+U search for the lowest filling of the orbitals (48 atoms, 6 k-points, spin-polarised, light settings): 97 s on one H100 GPU.", "HSE06 single point with band energies (48 atoms, 16 k-points, bands at 3 k-points, spin-polarised): 18 min on 32 vCPUs (Intel Xeon).", "Together these used 11 vCPU-hours and 97 s of an H100."]}}